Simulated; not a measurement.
{"title": "Diffusion of Be through Nb₂N, by Nb vacancies", "series": ["Be in conducting nitrides, on a metal's site", "Guests in Nb₂N, on the Nb site"], "method": "Plane-wave PAW DFT in our DFT code, in a neutral periodic cell of the ideal crystal, of fixed size, at 0 K, with no zero-point energy or spin–orbit coupling. The learned potential PET-OMat-S 1.0 proposed starting structures, and gives none of the values. r²SCAN relaxed them with quicker settings: a 2×2×2 k-mesh, a smearing of 0.2 eV, coarser grids, larger cores for a host's late metals, and plane waves that fade out around 390 eV. r²SCAN's energies are single points at those structures, on a 6×6×6 mesh (interpolated from a coarser one) with that cutoff at 510 eV and a search for lower electronic and magnetic states, and are extrapolated from a smearing of 0.1 eV to none. PBEsol, RPBE and optB86b-vdW gave single points on the coarse mesh, with spin only where r²SCAN has moments and with those structures stretched to each one's own lattice, and take r²SCAN's correction for the mesh.", "search": "The potential found 29 forms and tried 105 paths between them. r²SCAN then made 17 relaxations, screened the saddles that could matter by single points, and made 10 climbing-image elastic bands, from bent starts. No saddle's vibrations were calculated. The search allows one vacancy, within 5.5 Å of the guest, and at most one host atom on a wrong site, so it leaves out clusters of vacancies. This is diffusion through the perfect lattice, while in a real film grain boundaries are often much faster.", "definitions": "The migration barrier is the highest saddle of the lowest path found on which the guest can travel without end, over the defect's lowest form. The pair has to travel as a whole, so the vacancy must also get round the guest, or leave it and come back. A binding energy is positive where the two attract. The activation energies are the highest saddle over the lone guest on its site, with and without the cost of making the vacancy, and hold at low temperature while few guests are paired. But where a vacancy costs less than the binding energy, most guests on these sites are paired in equilibrium, so the one with equilibrium vacancies counts from the pair, and equals the migration barrier. Clusters aren't allowed for. A guest that prefers another sort of site has to pay that difference too. A removed host atom goes to a reservoir at either of two limits. Each is where the host meets that pure element (body-centred cubic Nb; N₂ gas) or, if that comes first, where the other element's vacancies cost nothing. Each method has its own limits, which are named as in r²SCAN. These are outer bounds, which ignore antisites, the host's other compounds and any that the guest would form. A relaxation volume is by how much the defect would swell the crystal at a fixed shape (which the bulk modulus also assumes), and directions are on the conventional cell's three axes.", "known_errors": "Against measurements, the main method's activation energies with equilibrium vacancies, taken at a pure element's chemical potential or midway between the two and not at these records' narrower limits, were 51% off on average (2.25 eV, and at worst 101% too high, for Mo in MoSi₂) for 10 cases in TiC, ZrC, NbC, NiAl, MoSi₂, TiSi₂, CoSi₂ and TiN, and 9 were too high. That misses our mark for the values. The other functionals erred alike. The cell's size and the search's limits explain a part. The rest, which wasn't tested, is probably that real samples are off stoichiometry, and diffuse by clusters of defects or along boundaries. So diffusion in a real film may be many decades faster. The barrier wasn't checked apart from the other terms. In tests, a final mesh 1.6 times as dense moved 9 barriers by 0.01 eV on average (0.4% of their size, and 0.03 eV at most), and 21 vacancies' formation energies by 0.03 eV on average (1.4% of their size, and 0.13 eV at most). Cells of twice the size moved 14 barriers by 0.09 eV on average (3.0% of their size, and 0.39 eV at most), and 12 vacancies' formation energies by 0.07 eV on average (2.3% of their size, and 0.29 eV at most). VASP in our DFT code's place moved 7 barriers by 0.01 eV on average (0.3% of their size, and 0.02 eV at most), and 4 vacancies' formation energies by 0.01 eV on average (0.3% of their size, and 0.02 eV at most). The search can miss a lower path or form. Of 53 routes that a test searched again, twice as hard and with other potentials, 4 ended with a saddle or a resting form over 0.1 eV lower, and 2 with one that much higher, by up to 23% of the barrier. Binding energies are less sure in proportion. The denser mesh moved 7 of them by 0.03 eV on average (9% of their size, and 0.06 eV at most), and the larger cells moved 10 by 0.04 eV (10%, and 0.14 eV at most).", "host": {"name": "Nb₂N", "structure": "ε-Fe₂N type, a hexagonal metal with half its octahedral holes filled", "space_group": "P-31m (162)", "r²SCAN lattice constants, Å": [5.304, 5.304, 4.977], "r²SCAN bulk modulus, GPa": 270, "supercell": "108 sites, at least 11.72 Å from their images", "formation energy, eV per atom": {"r²SCAN": -1.05, "PBEsol": -1.07, "RPBE": -0.81, "optB86b-vdW": -1.05}, "r²SCAN mean Bader charges, e": {"Nb": 0.89, "N": -1.78}, "r²SCAN chemical potentials, in eV from the pure elements'": {"Nb-rich": {"Nb": 0.0, "N": -3.15}, "N-rich": {"Nb": -1.58, "N": 0.0}}}, "values": {"migration barrier, eV": {"r²SCAN": 2.65, "PBEsol": 2.62, "RPBE": 2.46, "optB86b-vdW": 2.51}, "vacancy's formation energy, eV": {"against pure Nb": {"r²SCAN": 2.93, "PBEsol": 3.18, "RPBE": 2.66, "optB86b-vdW": 3.1}, "Nb-rich": {"r²SCAN": 2.93, "PBEsol": 3.18, "RPBE": 2.66, "optB86b-vdW": 3.1}, "N-rich": {"r²SCAN": 1.35, "PBEsol": 1.58, "RPBE": 1.44, "optB86b-vdW": 1.52}}, "activation energy with equilibrium vacancies, eV": {"Nb-rich": {"r²SCAN": 5.26, "PBEsol": 5.5, "RPBE": 4.86, "optB86b-vdW": 5.31}, "N-rich": {"r²SCAN": 3.68, "PBEsol": 3.9, "RPBE": 3.65, "optB86b-vdW": 3.73}}, "binding energy of the lowest pair, eV": {"r²SCAN": 0.32, "PBEsol": 0.3, "RPBE": 0.26, "optB86b-vdW": 0.3}, "activation energy at a fixed concentration of vacancies, eV": {"r²SCAN": 2.33, "PBEsol": 2.32, "RPBE": 2.21, "optB86b-vdW": 2.21}, "r²SCAN binding energy of a pair 4.98 Å apart, partly with the quicker settings, eV": -0.01, "the path's highest hop that moves the guest": {"in which": "an atom of Nb moves 3.04 Å and the guest moves 1.99 Å", "its top over the lowest pair, eV": {"r²SCAN": 2.65, "PBEsol": 2.62, "RPBE": 2.46, "optB86b-vdW": 2.51}}, "directions": "That barrier is for travel within the (0 0 1) plane or any equivalent. A vacancy that goes further than 5.5 Å from the guest wasn't tried, and might open more directions at that barrier.", "migration barrier in all three dimensions (an upper bound), eV": {"r²SCAN": 3.2, "PBEsol": 3.09, "RPBE": 2.97, "optB86b-vdW": 2.99}, "agreement": "r²SCAN, PBEsol, RPBE and optB86b-vdW put the migration barrier from 2.46 to 2.65 eV, a spread of 7% of r²SCAN's value."}, "rates": {"about": "Each is log₁₀ of a rate in s⁻¹, as ν exp(−E/kT) with that functional's energy. ν is 3.8 THz, the frequency in a sine-shaped well of the limiting hop's r²SCAN height, length and mass. That leaves out the entropy and the number of equivalent hops, which can add two or more decades, and an error of 0.1 eV is 0.75 decades at 400 °C.", "one pair's passages over the highest saddle": {"100 °C": {"r²SCAN": -23.3, "PBEsol": -22.8, "RPBE": -20.7, "optB86b-vdW": -21.4}, "400 °C": {"r²SCAN": -7.3, "PBEsol": -7.0, "RPBE": -5.9, "optB86b-vdW": -6.2}, "800 °C": {"r²SCAN": 0.1, "PBEsol": 0.3, "RPBE": 1.0, "optB86b-vdW": 0.8}}}, "the lowest form, in r²SCAN": {"form": "The guest lies off the sites, 1.11 Å from the nearest. Empty sites: Nb (1.1 Å from the guest), Nb (2.0 Å from the guest).", "guest's nearest atoms' distances, Å": {"N": [1.64, 1.64]}, "guest's Bader charge, e": 1.55, "guest's Bader volume, Å³": 3.0, "guest's moment, μB": 0.0, "relaxation volume, Å³": -5.7, "atoms around the guest (x y z from it, Å)": "N -1.25 -1.00 -0.36; N 1.49 0.59 -0.36; Nb -0.35 -2.42 0.90; Nb 2.27 -0.90 0.90; Nb -2.05 0.51 -1.59; Nb 0.58 2.03 -1.59; Nb 2.32 2.12 0.91; Nb -3.00 -0.94 0.91; N -1.24 2.14 2.17"}, "the highest saddle, in r²SCAN": {"on a hop in which": "an atom of Nb moves 3.04 Å and the guest moves 1.99 Å", "guest's nearest atoms' distances, Å": {"N": [1.74, 1.79]}, "guest's Bader charge, e": 1.19, "guest's Bader volume, Å³": 4.7, "guest's moment, μB": 0.0, "relaxation volume, Å³": -7.4, "atoms around the guest (x y z from it, Å)": "N -0.96 -1.20 -0.82; N 1.59 0.32 -0.74; Nb 0.79 -1.22 -2.05; Nb -0.03 -0.43 2.63; Nb -0.09 -2.66 0.53; N -0.92 1.82 1.86; Nb -1.87 0.33 -2.02; Nb 2.46 -1.17 0.55; Nb 0.77 1.86 -1.99; Nb -2.68 -1.20 0.48; Nb 2.52 1.85 0.51; Nb -2.62 1.76 0.63; Nb -0.07 3.36 0.53"}, "path": {"about": "Energies here are r²SCAN's with the quicker settings, over form A, which is the lowest with the final ones. These hops can be repeated without end, and each round advances the guest by 2.65 Å along [1 0 0] on average.", "forms": {"A": {"energy, eV": 0.0, "form": "The guest lies off the sites, 1.11 Å from the nearest. Empty sites: Nb (1.1 Å from the guest), Nb (2.0 Å from the guest)."}, "B": {"energy, eV": 0.04, "form": "The guest is on a site of Nb, 0.54 Å from its centre. Empty site: Nb (3.3 Å from the guest)."}, "C": {"energy, eV": 0.06, "form": "The guest lies off the sites, 1.52 Å from the nearest. Empty sites: Nb (1.5 Å from the guest), Nb (1.5 Å from the guest)."}, "D": {"energy, eV": 0.15, "form": "The guest is on a site of Nb, 0.53 Å from its centre. Empty site: Nb (3.3 Å from the guest)."}}, "hops": [{"from": "B", "to": "C", "in which": "an atom of Nb moves 3.04 Å and the guest moves 1.99 Å", "top, eV": 2.66}, {"from": "C", "to": "B", "in which": "an atom of Nb moves 3.04 Å and the guest moves 1.99 Å", "top, eV": 2.66}, {"from": "B", "to": "D", "in which": "the guest moves 3.55 Å", "top, eV": 1.26}, {"from": "D", "to": "B", "in which": "the guest moves 0.94 Å", "top, eV": 0.24}]}, "run_times": ["r²SCAN relaxation of the perfect supercell, in our DFT code (108 atoms): 61 s on 16 vCPUs (AMD EPYC).", "r²SCAN single points at the full cutoff, on the fine mesh with a search for lower electronic states, and on the coarse mesh, in our DFT code, 2 runs (107 to 108 atoms): 606 to 679 s each on 16 vCPUs (AMD EPYC).", "single points in PBEsol, RPBE, optB86b-vdW, in our DFT code, 2 runs (107 to 108 atoms): 134 to 146 s each on 8 vCPUs (AMD EPYC).", "relaxations of a reference crystal or molecule in each functional, in our DFT code, 8 runs (1 to 9 atoms): 6 to 87 s each on 8 vCPUs (AMD EPYC).", "a search for forms and paths with the learned potential PET-OMat-S 1.0, which only proposes structures (107 atoms): 992 s on 8 vCPUs (Intel Xeon).", "a stretch of the search for the lowest path, which is many r²SCAN relaxations and elastic bands, in our DFT code (107 atoms): 253 s on one H100.", "r²SCAN single points at the full cutoff, on the fine mesh with a search for lower electronic states, and on the coarse mesh, in our DFT code, 5 runs (107 to 108 atoms): 33 to 46 s each on one H100.", "single points in PBEsol, RPBE, optB86b-vdW, in our DFT code, 2 runs (107 to 108 atoms): 10 to 22 s each on one H100.", "a search for single sites' forms with the learned potential PET-OMat-S 1.0, which only proposes structures, 2 runs (107 to 108 atoms): 109 to 229 s each on 4 vCPUs (AMD EPYC, Intel Xeon).", "r²SCAN relaxations of one site, in our DFT code, 2 runs (107 to 108 atoms): 111 to 442 s each on 8 vCPUs (AMD EPYC, AMD EPYC 9755)."]}